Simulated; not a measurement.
{"what": "the O 1s and Si 2p XPS lines at a defect", "defect": "interstitial H", "place": "1.3 Å into the amorphous SiO₂ from interface 1, amorphous ZrO₂ under amorphous SiO₂", "stack": "amorphous ZrO₂ on amorphous SiO₂", "series": ["XPS lines: interstitial H beside site 44 in a stack of amorphous HfO₂ on amorphous SiO₂, and in stacks of the same bonding, by the share of Zr among Hf and Zr"], "model": "The clean cell has 225 atoms and is 11.0 × 11.0 Å in the plane. It repeats 12 Å of amorphous ZrO₂ and 12 Å of amorphous SiO₂, with no vacuum. The periodic stack has 12 Å of amorphous ZrO₂ and 12 Å of amorphous SiO₂, with two abrupt interfaces and no hydrogen. Both glasses were melted and quenched together, with walls to keep their cations from mixing, on the learned potential NEP89, and then annealed on the learned potential PET-MAD, while a restraint kept the layers from polarising along the normal. This one was chosen from 12 that r²SCAN relaxed, by their energies, gaps, built-in fields and odd coordinations. It was made with Hf, of which Zr then replaced all. r²SCAN aged it by keeping whichever of 483 local disturbances lowered it, and relaxed its atoms and its period at a fixed area. It is one model of many possible local structures.", "method": "XPS binding energies by ΔSCF in VASP 6.6.1, with plane waves to 420 eV and PAW potentials, in the screened hybrid HSE06, the meta-GGA r²SCAN and the GGA PBEsol, each self-consistent. A binding energy is the total energy with one core electron taken from one atom, less the ground state's, with the atoms held. The valence electrons relax about the hole. The hole is spherical and has no spin, and the other core electrons are frozen, so there are no multiplets, spin–orbit splittings, satellites or widths. The structures were relaxed beforehand in our DFT code's HSE06. The runs have the one k-point (¼, ¼, ¼). The electron leaves the cell, and the hole's periodic images are removed by this study's own solution of Komsa and Pasquarello's model, with the layers' calculated optical permittivities. That leaves a lone hole at its nearest interface, with the thick layer on each side going on for ever, and with any layer of under 8.5 Å between them as it is. No layer has free carriers. The defect has the lowest form that a search found near its site, from starts that were built by rule or proposed by learned potentials. It's named as it was built, and its bonds show what it became. Only a few of the added and near atoms have a hole. Most near ones were picked for a bond to an added atom or for the largest change of their potential in our DFT code, so they aren't typical. Each charge has the spin that a search for lower electronic states found in our DFT code, and keeps it with the hole. Of the charges that stayed at the defect, those given are up to three that HSE06 has lowest as the Fermi level crosses the gap of amorphous ZrO₂, with the one at its top, and the neutral one of a bare O vacancy. None under −4 was tried, and those over +4 only for some impurities and added protons. The defect's own images are removed by that model too, with static permittivities, and its cell is lined up with the clean stack at the far atoms. The PAW files are H, O, Si_GW and Zr_sv. VASP's warning from BRMIX comes once, as a charged cell's run starts from neutral atoms' densities, and is harmless there. Where mixing didn't settle, a run went on by direct minimisation, and any error from FEXCP is that first try's.", "known_errors": "Against measurements, this study's HSE06 values (r²SCAN's at metals) were off on average by 0.32 eV (28.4%) in 55 shifts of atoms at interfaces or defects (with the right sign in 50 of the 51 of 0.3 eV or more), 0.33 eV (12.1%) in 16 shifts between layers (with the right sign in 16 of the 16 of 0.3 eV or more) and 0.42 eV (42% of a typical shift of 1 eV) in 38 lines counted from another element's or from a metal's Fermi level. Our marks are 25% with nine right signs in ten for each of the first two groups, and 0.5 eV for the third. By those, the first misses. Without GeO₂'s values, whose miss led us to change Ge's PAW file, the first group was 0.29 eV (26.6%) off, and the first misses. 49 more measured values have no calculated one. A measured peak's assignment to a bonding is itself often inferred, and some were measured on another shell, as Ga's and Ge's 3d. Of the shifts in the first two groups, O's 12 were 0.50 eV (32.1%) off; Si's 36 were 0.20 eV (10.8%) off. As a test of the frozen core, HSE06's shifts between gas molecules were set against all-electron ΔSCF in PySCF: O 1s was, on average over 15 shifts, 0.02 eV (1%) off; Si 2p was, on average over 5 shifts, 0.26 eV (12%) too large. In r²SCAN, a cell of twice the area moved six shifts in three clean stacks by up to 0.04 eV (4% of a shift of 1 eV), and a 4 × 4 mesh of k-points by up to 0.01. A shift between two layers includes this model's interface dipole. Its error can only be judged from the band offsets, which have the functional's own error too. Over this study's defects the size checks average 0.02, 0.03 and 0.07 eV at charges 0, ±1 and ±2 (about 9, 3 and 6% of the initial-state changes), though far-reaching forms have none. At ±3 and ±4, where few have one, the correction for the defect's images averages 0.4 eV (25%). No higher charge has one, so those are the least sure. ", "conventions": "A shift is positive where the binding energy is higher, and counts from a layer's mean line in the clean stack: O 1s from that of the amorphous ZrO₂ and Si 2p from that of the amorphous SiO₂. A mean line is that of the layer's regular inner atoms, with their mean initial state and the mean screening of up to three of them. A shift's initial-state part is that of the core's Kohn–Sham level in the ground state, and its final-state part is the rest, which comes from how the hole is screened. Each binding energy is calculated as a difference from the same line in a gas, and put on an absolute scale by the measured O 1s at 539.9 eV in H₂O (as given in Huang, J. Chem. Theory Comput., 20, 7990, 2024) and Si 2p at 107.3 eV in SiH₄ (as given in Ozaki, arXiv:1607.05544, 2016). A shift uses no measured value. The valence edge of amorphous ZrO₂ is its bulk's, at the layer's middle in the clean stack, in each functional's own bands, and a crystal's includes spin–orbit coupling. Its distance from this cell's last filled level is our DFT code's, with r²SCAN's for PBEsol. A measurement from the Fermi level is higher by that level's height over the edge. An IAO charge is an atom's charge in our DFT code's intrinsic atomic orbitals, in HSE06, without the hole. Atoms keep their numbers in the clean stack. A depth counts from the plane that divides two layers, which an interface's own atoms can lie on either side of. Interface 1 is amorphous ZrO₂ under amorphous SiO₂. Interface 2 is amorphous ZrO₂ over amorphous SiO₂. Added atoms follow the last. A change is an atom's binding energy with the defect, less its own in the clean stack. Places in Å count from the defect's centre, with z across the layers. In the model of the images the defect is three Gaussian charges of either sign, at that centre and 4 Å above and below it, which add up to its own and are fitted to the far atoms' levels. A size check is what a cell of twice the area, relaxed again, would add to a line's initial-state part, going by the potential at that atom in our DFT code's HSE06. The values don't include it.", "mean_lines_of_the_clean_stack": [{"line": "O 1s", "layer": "amorphous ZrO₂", "inner_atoms": 40, "of_which_a_hole_counts_in_the_mean": 3, "shift_eV": "the zero", "O 1s binding energy from the valence edge of amorphous ZrO₂, eV": {"HSE06": 527.33, "r²SCAN": 528.03, "PBEsol": 528.45}, "standard_deviation_of_their_initial_state_shifts_in_PBEsol_eV": 0.23, "slope_of_the_layer's_initial_state_shifts_along_z_in_PBEsol_eV_per_nm": -0.21, "part of the line that is screening by the other layers, in the continuum model, eV": 0.06}, {"line": "Si 2p", "layer": "amorphous SiO₂", "inner_atoms": 16, "of_which_a_hole_counts_in_the_mean": 3, "shift_eV": "the zero", "Si 2p binding energy from the valence edge of amorphous ZrO₂, eV": {"HSE06": 100.13, "r²SCAN": 100.83, "PBEsol": 100.92}, "standard_deviation_of_their_initial_state_shifts_in_PBEsol_eV": 0.19, "slope_of_the_layer's_initial_state_shifts_along_z_in_PBEsol_eV_per_nm": -0.13, "part of the line that is screening by the other layers, in the continuum model, eV": -0.12}, {"line": "O 1s", "layer": "amorphous SiO₂", "inner_atoms": 34, "of_which_a_hole_counts_in_the_mean": 3, "shift_eV": {"HSE06": 1.91, "r²SCAN": 1.99, "PBEsol": 1.88}, "O 1s binding energy from the valence edge of amorphous ZrO₂, eV": {"HSE06": 529.24, "r²SCAN": 530.02, "PBEsol": 530.33}, "standard_deviation_of_their_initial_state_shifts_in_PBEsol_eV": 0.18, "slope_of_the_layer's_initial_state_shifts_along_z_in_PBEsol_eV_per_nm": -0.13, "part of the line that is screening by the other layers, in the continuum model, eV": -0.1}], "the_same_atoms_in_the_clean_stack": [{"atom": "O44", "place": "1.5 Å into the amorphous SiO₂ from interface 1", "bonds_angstrom": {"Si154": 1.602, "Zr36": 2.009}, "bond_angles_degrees": [100], "iao_charge": -0.86, "O 1s shift, eV": {"HSE06": 0.14, "r²SCAN": 0.18, "PBEsol": 0.15}, "parts_of_PBEsol's_shift_eV": {"initial_state": -0.67, "final_state": 0.82}}, {"atom": "Si136", "place": "2.2 Å into the amorphous SiO₂ from interface 1", "bonds_angstrom": {"O48": 1.609, "O173": 1.616, "O88": 1.653, "O207": 1.656}, "iao_charge": 1.79, "Si 2p shift, eV": {"HSE06": -0.15, "r²SCAN": -0.18, "PBEsol": -0.19}, "parts_of_PBEsol's_shift_eV": {"initial_state": 0.07, "final_state": -0.26}}, {"atom": "O207", "place": "0.8 Å into the amorphous SiO₂ from interface 1", "bonds_angstrom": {"Si136": 1.656, "Zr36": 2.181, "Zr40": 2.377}, "bond_angles_degrees": [97, 114, 149], "iao_charge": -0.92, "O 1s shift, eV": {"HSE06": 0.74, "r²SCAN": 0.75, "PBEsol": 0.66}, "parts_of_PBEsol's_shift_eV": {"initial_state": -0.05, "final_state": 0.71}}], "with_the_defect": [{"charge": "+1", "net_spin_moment_mu_B": 0, "Fermi levels at which our DFT code's HSE06 has it lowest of the charges that stayed at the defect, in eV over the valence edge of amorphous ZrO₂ where that layer comes nearest, in a gap of 5.06 eV": [0.0, 3.74], "place": "2.0 Å into the amorphous SiO₂ from interface 1", "new_bonds_angstrom": {"O44–H226": 0.96}, "atoms_with_a_hole": [{"atom": "O44", "which": "bonded to the added H", "place": "1.6 Å into the amorphous SiO₂ from interface 1", "bonds_angstrom": {"H226": 0.962, "Si154": 1.67, "Zr36": 2.28}, "bond_angles_degrees": [95, 118, 130], "iao_charge": -0.79, "O 1s shift, eV": {"HSE06": 3.68, "r²SCAN": 3.68, "PBEsol": 3.46}, "parts_of_PBEsol's_shift_eV": {"initial_state": 1.71, "final_state": 1.75}, "change_eV": {"HSE06": 3.54, "r²SCAN": 3.5, "PBEsol": 3.31}, "parts_of_PBEsol's_change_eV": {"initial_state": 2.38, "final_state": 0.93}, "size_check_eV": -0.14}, {"atom": "Si136", "which": "3.5 Å from the defect's centre", "place": "2.4 Å into the amorphous SiO₂ from interface 1", "bonds_angstrom": {"O48": 1.607, "O173": 1.611, "O207": 1.638, "O88": 1.642}, "iao_charge": 1.8, "Si 2p shift, eV": {"HSE06": 0.06, "r²SCAN": 0.02, "PBEsol": 0.0}, "parts_of_PBEsol's_shift_eV": {"initial_state": 0.24, "final_state": -0.24}, "change_eV": {"HSE06": 0.2, "r²SCAN": 0.2, "PBEsol": 0.19}, "parts_of_PBEsol's_change_eV": {"initial_state": 0.17, "final_state": 0.02}, "size_check_eV": -0.14}, {"atom": "O207", "which": "3.5 Å from the defect's centre", "place": "0.9 Å into the amorphous SiO₂ from interface 1", "bonds_angstrom": {"Si136": 1.638, "Zr36": 2.083, "Zr40": 2.747}, "bond_angles_degrees": [89, 128, 142], "iao_charge": -0.91, "O 1s shift, eV": {"HSE06": 1.02, "r²SCAN": 1.03, "PBEsol": 0.92}, "parts_of_PBEsol's_shift_eV": {"initial_state": 0.21, "final_state": 0.71}, "change_eV": {"HSE06": 0.28, "r²SCAN": 0.28, "PBEsol": 0.26}, "parts_of_PBEsol's_change_eV": {"initial_state": 0.27, "final_state": -0.01}, "size_check_eV": -0.1}], "near_atoms_angstrom": {"H226": [0.0, 0.0, 0.0], "O44": [0.6, 0.66, -0.37], "Si154": [2.23, 0.31, -0.37], "O206": [2.32, -1.25, -0.22], "O110": [0.59, 0.29, 2.69], "O200": [-1.49, -1.17, 2.03], "Zr36": [0.58, 1.67, -2.41], "O210": [0.06, -0.08, -3.03], "O88": [-1.13, 3.04, 0.32], "O192": [-3.24, -0.17, 0.37], "O197": [3.04, 1.09, 0.74], "O162": [2.65, 0.85, -1.84], "Si152": [-0.72, -0.47, 3.29], "O173": [0.95, 2.76, 1.78], "O207": [1.16, 3.11, -1.02], "Si136": [0.45, 3.46, 0.41], "O179": [-2.79, 1.34, -1.78]}, "PBEsol's initial-state changes of the near atoms' lines, with no hole, eV": {"O44 1s": 2.38, "Si154 2p": 1.0, "O206 1s": 0.64, "O110 1s": 0.45, "O200 1s": 0.47, "Zr36 3d": 0.57, "O210 1s": 0.35, "O88 1s": 0.27, "O192 1s": 0.34, "O197 1s": 0.6, "O162 1s": 0.5, "Si152 2p": 0.35, "O173 1s": 0.4, "O207 1s": 0.27, "Si136 2p": 0.17, "O179 1s": 0.28}}, {"charge": "−1", "net_spin_moment_mu_B": 0, "Fermi levels at which our DFT code's HSE06 has it lowest of the charges that stayed at the defect, in eV over the valence edge of amorphous ZrO₂ where that layer comes nearest, in a gap of 5.06 eV": [3.76, 5.06], "place": "2.5 Å into the amorphous SiO₂ from interface 1", "new_bonds_angstrom": {"Si136–H226": 1.43}, "broken_bonds_angstrom": {"Si136–O207": 3.05}, "atoms_with_a_hole": [{"atom": "O44", "which": "2.3 Å from the defect's centre", "place": "1.4 Å into the amorphous SiO₂ from interface 1", "bonds_angstrom": {"Si154": 1.598, "Zr36": 1.999}, "bond_angles_degrees": [102], "iao_charge": -0.86, "O 1s shift, eV": {"HSE06": -0.25, "r²SCAN": -0.19, "PBEsol": -0.18}, "parts_of_PBEsol's_shift_eV": {"initial_state": -1.02, "final_state": 0.84}, "change_eV": {"HSE06": -0.38, "r²SCAN": -0.37, "PBEsol": -0.33}, "parts_of_PBEsol's_change_eV": {"initial_state": -0.35, "final_state": 0.02}, "size_check_eV": 0.01}, {"atom": "Si136", "which": "bonded to the added H", "place": "3.0 Å into the amorphous SiO₂ from interface 1", "bonds_angstrom": {"H226": 1.435, "O48": 1.603, "O173": 1.631, "O88": 1.643}, "iao_charge": 1.55, "Si 2p shift, eV": {"HSE06": -1.17, "r²SCAN": -1.17, "PBEsol": -1.11}, "parts_of_PBEsol's_shift_eV": {"initial_state": -0.94, "final_state": -0.17}, "change_eV": {"HSE06": -1.03, "r²SCAN": -0.99, "PBEsol": -0.92}, "parts_of_PBEsol's_change_eV": {"initial_state": -1.01, "final_state": 0.09}, "size_check_eV": -0.05}, {"atom": "O207", "which": "2.4 Å from the defect's centre", "place": "0.2 Å into the amorphous SiO₂ from interface 1", "bonds_angstrom": {"Zr40": 1.903, "Zr36": 1.997}, "bond_angles_degrees": [120], "iao_charge": -0.74, "O 1s shift, eV": {"HSE06": -1.16, "r²SCAN": -1.08, "PBEsol": -1.03}, "parts_of_PBEsol's_shift_eV": {"initial_state": -1.12, "final_state": 0.09}, "change_eV": {"HSE06": -1.9, "r²SCAN": -1.83, "PBEsol": -1.7}, "parts_of_PBEsol's_change_eV": {"initial_state": -1.07, "final_state": -0.63}, "size_check_eV": -0.02}], "near_atoms_angstrom": {"H226": [0.0, 0.0, 0.0], "Si136": [-1.11, 0.71, 0.57], "O44": [-1.01, -1.76, -1.09], "O207": [0.07, 0.72, -2.24], "O197": [1.34, -1.95, 0.32], "O48": [-0.86, 2.26, 0.26], "O173": [-1.05, 0.4, 2.17], "Si154": [0.44, -2.42, -0.92], "O88": [-2.64, 0.3, 0.13], "O45": [1.22, -0.78, 2.69], "Si144": [-0.37, -0.86, 2.92], "Zr36": [-0.87, -0.92, -2.89], "O162": [1.18, -1.93, -2.3], "Si151": [2.05, -1.81, 1.75], "O110": [-0.92, -2.31, 2.37], "O185": [2.32, 2.7, 1.13], "O46": [2.39, 2.36, -1.67]}, "PBEsol's initial-state changes of the near atoms' lines, with no hole, eV": {"Si136 2p": -1.01, "O44 1s": -0.35, "O207 1s": -1.07, "O197 1s": -0.13, "O48 1s": -0.14, "O173 1s": -0.22, "Si154 2p": -0.21, "O88 1s": -0.27, "O45 1s": 0.03, "Si144 2p": -0.33, "Zr36 3d": -0.52, "O162 1s": -0.35, "Si151 2p": -0.14, "O110 1s": -0.16, "O185 1s": -0.17, "O46 1s": -0.42}}], "agreement_of_the_functionals_on_the_changes": {"margin": 0.1, "all methods": {"on_each_atom's_sign": {"agree": 6, "disagree": 0}, "on_each_pair's_order": {"agree": 14, "disagree": 0, "too_close_to_tell": 1}}, "r²SCAN against HSE06": {"on_each_atom's_sign": {"agree": 6, "disagree": 0}, "on_each_pair's_order": {"agree": 14, "disagree": 0, "too_close_to_tell": 1}, "mean_difference": 0.0133, "mean_absolute_difference_as_percent_of_the_mean_size": 2.2, "mean_absolute_difference_in_changes_between_atoms_as_percent_of_their_mean_size": 2.1}, "PBEsol against HSE06": {"on_each_atom's_sign": {"agree": 6, "disagree": 0}, "on_each_pair's_order": {"agree": 14, "disagree": 0, "too_close_to_tell": 1}, "mean_difference": 0.0167, "mean_absolute_difference_as_percent_of_the_mean_size": 8.5, "mean_absolute_difference_in_changes_between_atoms_as_percent_of_their_mean_size": 8.2}}, "median minutes for one hole on 32 CPUs, with each functional starting from the last one's orbitals": {"PBEsol": 3.3, "r²SCAN": 4.6, "HSE06": 24.1}, "run_times": ["single points of the ground state in VASP, in PBEsol, then r²SCAN, then HSE06, 3 runs (225 to 226 atoms): 1,690 to 2,572 s each on 32 vCPUs (Intel Xeon).", "single points with a core hole in VASP, in PBEsol, then r²SCAN, then HSE06, 18 runs (225 to 226 atoms): 1,356 to 2,463 s each on 32 vCPUs (AMD EPYC, Intel Xeon)."]}